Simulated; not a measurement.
{"property": "how strain changes a hop's barrier", "host": "wurtzite AlN", "formula": "AlN", "defect": "an interstitial O", "symbol": "O_i", "method": "Plane-wave PAW DFT, in a supercell of 160 sites with one k-point away from Γ, Gaussian smearing of 0.01 eV and no symmetry, at 0 K and without vibrations, dispersion or spin–orbit coupling. The starts are the lowest form and the highest saddle of the lowest path for long-range travel that a search with elastic bands had found in r²SCAN, without strain and with an older build. r²SCAN relaxed the atoms to 0.005 eV/Å without strain, and to 0.01 at each strain of the series. The saddle, to twice those forces, came from a minimum-mode search that tested its curvature and order once but not its ends, and was mostly followed by relaxations across that mode and our own Newton steps along it. HSE06 and PBEsol each moved the atoms again, without strain. Each method has its own lattice and elastic constants, and its cutoff's middle is 570 eV in r²SCAN, 510 eV in HSE06 and 510 eV in PBEsol. Each relaxed cell was searched for lower electronic states. A strained one starts from the unstrained structure and magnetic order, so another form may come lower under strain. Dipoles come from the stress less the perfect supercell's, averaged over the defect's own symmetry.", "known_error": "This kind missed its check against measurements. The main methods missed five measured migration volumes, all small, by 93% of their mean size on average. Only one was in a host with a gap, germanium, where r²SCAN has the right sign but over twice the size. No saddle's anisotropy was checked. A migration volume can depend on the supercell's size, mostly in oxides and Ge. In r²SCAN a larger supercell changed 13 of 77 migration volumes by over 10% and 0.5 Å³, with a median of 19% among those. Ten of them were among the 32 in oxides, and two among the five in Ge.", "definitions": "Strain and stress are positive in tension. The conventional cell's a lies along x and its b in the plane of x and y, and tensors are listed as xx, yy, zz, yz, xz and xy. The elastic dipole is minus the formation energy's slope in the strain, with the atoms' chemical potentials fixed. The relaxation volume is that energy's slope in the pressure, where 1 Å³ is 6.24 meV/GPa. It's the crystal's change of volume at a fixed number of sites. An atom's listed neighbours are only its nearest, and may leave out bonds that are over about a tenth longer. The barrier is the saddle's energy over the lowest form's, which needn't lie beside it, and leaves out the defect's formation. The migration dipole is the saddle's less the mean over the lowest form's orientations, and a positive migration volume means that pressure raises the barrier. Under biaxial strain the crystal is a film on the named plane with a free face, and under uniaxial stress a bar along the named direction with free sides, both by linear elasticity. Slopes are for the printed orientation under each equivalent plane or direction. The series takes at each sign the one that lowers the energy most, as if the defect could turn, and does so for the form and the saddle separately, so it gives the easiest copy of this hop, which needn't be enough for long-range travel. The barrier's slopes hold only while a strain splits the lowest form's orientations by less than kT.", "notes": ["This charge needn't be the stable one at a given Fermi level.", "The series changes the barrier by more than the margin at which the search met another form. No such rival was strained, so at the larger strains this needn't be the barrier to travel.", "At a biaxial strain of +2% in r²SCAN, the lowest form may have changed its form, as an atom moved 0.17 Å and its energy is 15 meV higher than the stresses account for."], "host_crystal": {"space_group": "P6_3mc", "a_b_c_Å": {"r²SCAN": [3.107, 3.107, 4.979], "HSE06": [3.105, 3.105, 4.968], "PBEsol": [3.113, 3.113, 4.982]}, "volume_per_atom_Å3": {"r²SCAN": 10.41, "HSE06": 10.37, "PBEsol": 10.45}, "bulk_modulus_GPa": {"r²SCAN": 210, "HSE06": 212, "PBEsol": 200}, "elastic_constants_in_r²SCAN_GPa": {"C11": 407, "C12": 137, "C13": 105, "C33": 383, "C44": 123, "C66": 135}, "band_gap_eV": {"r²SCAN": 4.91, "HSE06": 5.62, "PBEsol": 4.11}, "gap_under_pressure_meV_per_GPa": {"r²SCAN": 42.1, "HSE06": 43.7, "PBEsol": 41.2}}, "lowest_form": {"charge": 0, "net_spin_μB": 0, "structure_in_r²SCAN": {"point_group_within_0.1_Å": "m", "in_words": "One O lies between the sites, with 1 N at 1.47 Å and 2 Al at 1.74 to 1.83 Å. One N has 1 O at 1.47 Å, 2 Al at 1.84 Å and 1 Al at 2.00 Å, and lies 0.56 Å from a site of N, which in the perfect crystal has 4 neighbours at a mean 1.89 Å. The host's other largest moves are Al by 0.47 Å.", "nearest_atoms_Å": ["N 0.33 -0.19 0.62", "O -0.33 0.19 -0.62", "Al 0.14 -0.08 -2.27", "Al -1.40 0.81 0.73", "Al 0.22 -2.03 0.80", "Al 1.86 0.82 0.80"]}, "Bader_charges_and_volumes_in_r²SCAN": "O -1.16 e and 10.6 Å³; N -1.48 e and 12.9 Å³; the perfect host's Al +2.50 e and 3.7 Å³; the perfect host's N -2.50 e and 17.1 Å³", "elastic_dipole_eV": {"r²SCAN": [10.8, 8.4, 16.9, -0.6, 1.1, -2.1], "HSE06": [10.8, 8.4, 16.8, -0.6, 1.1, -2.1], "PBEsol": [10.3, 8.0, 15.6, -0.4, 0.7, -2.0]}, "relaxation_volume_Å3": {"r²SCAN": 9.4, "HSE06": 9.3, "PBEsol": 9.3}}, "saddle": {"charge": 0, "net_spin_μB": 0, "structure_in_r²SCAN": {"point_group_within_0.1_Å": "m", "in_words": "One O lies between the sites, with 1 Al at 1.67 Å, 1 N at 1.80 Å, 1 Al at 1.91 Å and 1 N at 1.99 Å. The host's other largest moves are Al by 0.41 Å, N by 0.39 Å and N by 0.38 Å.", "nearest_atoms_Å": ["O 0.00 0.00 0.00", "Al 1.14 0.66 -1.03", "N -0.90 -0.52 -1.46", "Al -0.60 -0.35 1.77", "N 1.04 0.60 1.59"]}, "Bader_charges_and_volumes_in_r²SCAN": "O -1.14 e and 10.4 Å³", "elastic_dipole_eV": {"r²SCAN": [16.3, 12.8, 11.8, -0.3, -0.5, 3.0], "HSE06": [15.8, 13.0, 9.5, -0.5, -0.8, 2.4], "PBEsol": [15.5, 12.3, 11.0, -0.5, -0.8, 2.7]}, "relaxation_volume_Å3": {"r²SCAN": 10.4, "HSE06": 9.5, "PBEsol": 10.2}}, "hop": {"largest_moves_between_its_ends": "O by (-0.5, -0.6, -1.0) Å", "barrier_eV": {"r²SCAN": 1.76, "HSE06": 2.07, "PBEsol": 1.59}, "migration_dipole_eV": {"r²SCAN": [6.8, 3.3, -5.1, -0.3, -0.5, 3.0], "HSE06": [6.2, 3.4, -7.3, -0.5, -0.8, 2.4], "PBEsol": [6.3, 3.1, -4.6, -0.5, -0.8, 2.7]}, "migration_volume_Å3": {"r²SCAN": 0.9, "HSE06": 0.2, "PBEsol": 0.9}, "slopes_of_the_barrier": {"meV_per_%_of_biaxial_strain": {"(0 0 1)": {"r²SCAN": -128, "HSE06": -138, "PBEsol": -122}}, "meV_per_%_of_strain_under_uniaxial_stress": {"[1 0 0], [1 1 0]": {"r²SCAN": -68, "HSE06": -67, "PBEsol": -63}, "[0 1 0]": {"r²SCAN": -1, "HSE06": -13, "PBEsol": -2}}}, "classical_rates_with_an_assumed_prefactor_of_1e13_per_s": {"at_400_°C": {"log10_of_hops_per_s": {"r²SCAN": -0.2, "HSE06": -2.5, "PBEsol": 1.1}, "factor_at_1_GPa_of_pressure": {"r²SCAN": 0.91, "HSE06": 0.98, "PBEsol": 0.9}, "range_of_the_methods_in_decades": 3.6}, "at_1000_°C": {"log10_of_hops_per_s": {"r²SCAN": 6.0, "HSE06": 4.8, "PBEsol": 6.7}, "factor_at_1_GPa_of_pressure": {"r²SCAN": 0.95, "HSE06": 0.99, "PBEsol": 0.95}, "range_of_the_methods_in_decades": 1.9}}}, "agreement_of_the_methods": "Each of the defect's volumes and slopes has 3 methods. Of the 6 that aren't close to zero, they agree on every sign, and their range is a median 10% of the largest size.", "series_in_r²SCAN": {"hydrostatic_pressure": {"volume_change_%": [-1.5, 0.0, 1.5], "pressure_GPa": [3.24, 0.0, -3.05], "lowest_form": {"change_in_formation_energy_meV": [188, 0, -182], "mean_distance_from_O_to_its_1_nearest_N_Å": [1.463, 1.467, 1.471]}, "saddle": {"change_in_formation_energy_meV": [206, 0, -201], "mean_distance_from_O_to_its_1_nearest_Al_Å": [1.669, 1.672, 1.675]}, "barrier_eV": [1.782, 1.764, 1.746]}, "biaxial_strain_on_(0 0 1)": {"strain_%": [-2.0, -1.0, 0.0, 1.0, 2.0], "stress_GPa": [-10.58, -5.08, 0.0, 4.68, 8.97], "volume_change_per_unit_strain": 1.45, "lowest_form": {"change_in_formation_energy_meV": [166, 90, 0, -108, -253], "mean_distance_from_O_to_its_1_nearest_N_Å": [1.458, 1.463, 1.467, 1.471, 1.474]}, "saddle": {"change_in_formation_energy_meV": [434, 222, 0, -233, -483], "mean_distance_from_O_to_its_1_nearest_Al_Å": [1.656, 1.663, 1.672, 1.688, 1.71]}, "barrier_eV": [2.032, 1.896, 1.764, 1.639, 1.534]}, "uniaxial_stress_along_[1 0 0]_unless_another_is_named": {"strain_%": [-1.0, 0.0, 1.0], "stress_GPa": [-3.56, 0.0, 3.39], "volume_change_per_unit_strain": 0.52, "lowest_form": {"direction": ["[1 1 0]", null, "[1 0 0]"], "change_in_formation_energy_meV": [2, 0, -54], "mean_distance_from_O_to_its_1_nearest_N_Å": [1.465, 1.467, 1.468]}, "saddle": {"direction": ["[0 1 0]", null, "[1 0 0]"], "change_in_formation_energy_meV": [34, 0, -105], "mean_distance_from_O_to_its_1_nearest_Al_Å": [1.668, 1.672, 1.676]}, "barrier_eV": [1.797, 1.764, 1.713]}}, "run_times": ["r²SCAN relaxation and search for lower states of the perfect supercell, in the DFT code (160 atoms): 79 s on 8 vCPUs (AMD EPYC).", "r²SCAN relaxation and search for lower states, in the DFT code (161 atoms): 97 s on 8 vCPUs (AMD EPYC).", "r²SCAN relaxations and searches for lower states under strain of the perfect supercell, in the DFT code, 5 runs (160 atoms): 119 to 241 s each on 8 vCPUs (AMD EPYC).", "r²SCAN relaxations and searches for lower states under strain, in the DFT code (161 atoms): 541 s on 8 vCPUs (AMD EPYC).", "r²SCAN saddle search and search for lower states, in the DFT code (161 atoms): 484 s on 8 vCPUs (AMD EPYC).", "r²SCAN saddle searches and searches for lower states under strain, in the DFT code (161 atoms): 1,422 s on 8 vCPUs (AMD EPYC).", "HSE06 relaxation and search for lower states of the perfect supercell, in the DFT code (160 atoms): 27 s on one H200.", "HSE06 relaxation and search for lower states, in the DFT code (161 atoms): 25 s on one H200.", "HSE06 saddle search and search for lower states, in the DFT code (161 atoms): 59 s on one H200.", "PBEsol relaxation and search for lower states of the perfect supercell, in the DFT code (160 atoms): 36 s on 8 vCPUs (AMD EPYC).", "PBEsol relaxation and search for lower states, in the DFT code (161 atoms): 44 s on 8 vCPUs (AMD EPYC).", "PBEsol saddle search and search for lower states, in the DFT code (161 atoms): 52 s on 8 vCPUs (AMD EPYC)."]}